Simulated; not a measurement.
{"title": "A matched pair for the selective deposition of Ru: Ru(tmm)(CO)₃, with SiMe₃(NMe₂) as the inhibitor, on Ru(0001) and on fluorinated Al₂O₃", "precursor": "Ru(tmm)(CO)₃ [tricarbonyl(trimethylenemethane)ruthenium]", "inhibitor": "SiMe₃(NMe₂) [(dimethylamino)trimethylsilane]", "co-reactant": "H₂ [hydrogen]", "series": ["Selective deposition: Ru(tmm)(CO)₃ [tricarbonyl(trimethylenemethane)ruthenium], after SiMe₃(NMe₂) [(dimethylamino)trimethylsilane], on two surfaces. The first is bare Ru(0001), and the second is each member in turn"], "method": "Plane-wave PAW DFT, on periodic slabs. Learned potentials quenched any glass and proposed the poses and paths, and r²SCAN+rVV10 refined the lowest, so it gives the structures, bond lengths and charges. The other functionals' energies are single points on those structures, with hybrids only where the slab has a gap. A lower pose or path may exist, and only a few sorts of first reaction were searched. On a layer those were up to three sorts at what is left of the surface, and one attack on the inhibitor.", "known_errors": "Such calculations failed our test of whether they predict a measured selectivity. A kinetic rule, which we fixed beforehand, turned their energies into a call of growth on one surface, on the other, or with no selectivity. It was right for 22 of 50 published cases (44%), where always saying “no selectivity” is right for 25. Of the 25 selective cases it got 6 and had 3 backwards, and it called 9 of the other 25 selective. Where all the functionals agreed it was right for 19 of 38. On 24 further cases it got 11, as does that same guess. This tests the slabs, the energies and that rule together, and says nothing of any one energy's accuracy. The simpler comparisons of rates that are given here weren't tested themselves, and neither they nor the methods' agreement should be read as a forecast of whether or where a film grows. Each surface is one small, ideal patch, which is taken to stay as it is. A rate is that of the most reactive site that was found, however scarce, so a face with few such sites can seem as reactive as one with many. Steps, grain boundaries, dirt, later reactions, the precursor's decomposition in the gas and the growth of nuclei are left out, so a ratio of first steps' rates isn't a film's selectivity. This method's transition states missed our check against measurements: r²SCAN+rVV10 put 18 of 19, mostly of small molecules on silicon and metals, lower against the gas than experiments do, and was off by 0.38 eV on average (76% of their mean size, or 3.7 decades in a rate at 250 °C), and rev-vdW-DF2 by 0.30 eV (59%). A second check judged r²SCAN+rVV10's mean errors by pass marks that we fixed beforehand. Its measurements are mostly of small molecules, and its desorptions mostly of weakly bound ones, near 200 K. The 55 free-energy barriers to desorption from metals were 22% off, mostly too high, which passes, but is no better than guessing one value for all (rev-vdW-DF2 was 30% off, mostly too low, and misses). Without Au and Ag r²SCAN+rVV10's error is 32%, which would miss. The 31 on bare oxides and graphite were 18% off, which passes (rev-vdW-DF2 was 29% off, and misses). The 20 prefactors of desorption were 1.5 decades off, mostly too high, which only just passes, but is no better than guessing one value for all. The 16 free-energy barriers to a first reaction on metals were 26% off, mostly too low, which misses (rev-vdW-DF2 was 26% off, mostly too low, and misses). The 14 free-energy barriers to a layer's decomposition on metals were 51% off, mostly too high, which misses, and is no better than guessing one value for all (rev-vdW-DF2 was 50% off, and misses). The worst was four times too high, in a perfect layer that left its fragments no free site, and 3 more layers gave no value. The 10 chances that a precursor reacts at a collision were 4.2 decades off, too high in 8, which misses, and is no better than guessing one value for all (rev-vdW-DF2 was 4.0 decades off, too high in 8, and misses). About half of those references are our estimates from the dose that saturates a face, whereas the calculation is for its best site. The 12 chances that H₂ or CH₄ reacts at a collision with a metal were 1.6 decades off, too high in 12, which passes (rev-vdW-DF2 was 1.0 decades off, too high in 10, and passes). The 43 full layers' densities were 27% off, which misses. On metals the outcome was right for 42 of 43 molecules that react on heating, and 18 of 27 that leave whole, which misses. Another 5 of its slowest cases hadn't ended. No rate was checked for a precursor of Mo, Ru or Hf, on a native oxide, or for any precursor on a layer. The fluorinated Al₂O₃ slab isn't in its lowest form. The values here count from the slab as it was prepared, unless they say otherwise.", "definitions": "Energies are electronic ones, in eV, with no zero-point term. A binding energy, a top and a reaction energy count from the surface and the molecule apart, and are negative where they lie lower. A reaction's top is its highest saddle, or what stands in for one, and its products may lie higher still. Its barrier is that top above the whole molecule's bound state, as it's given. No barrier was searched between that state and the gas or a path's start, so the desorption barrier is taken as the binding's size. A reaction's values are those of the site where its path was followed, and its product may lie lower at another. A table of the fastest reaction's rates takes each method's own fastest at each temperature. But on a layer each reaction's way in from the gas was followed too, and gives the top where it's the harder step. A layer's loss counts from the intact layer, with any co-reactant apart. It's that of one of the better-held molecules, so a weaker one may go sooner, and the last ones later. A method that has no value for it is given r²SCAN+rVV10's in the fates. Those and the uptakes are a freshly dosed layer's, before any co-reactant. A star marks what is bound to the surface, and ·H a molecule or ligand that has taken up a hydrogen.", "rates": {"about": "Rates are by transition-state theory, from each named method's energies on r²SCAN+rVV10's structures, with a value for each temperature. The spread is the range of the methods' logarithms. rev-vdW-DF2 and optB88-vdW are close kin, so their agreement shows little. Gases are ideal, with their translation, rigid rotation, symmetry number and spin. Calculated vibrations are r²SCAN+rVV10's harmonic ones, of the whole molecule and of the surface's light atoms that it engages. A small imaginary one counts as real, and any under 50 cm⁻¹ is raised to that. Estimated vibrations come from a rule of ours, which turns a gas's rigid motions into soft vibrations and is fitted to calculated ones, so their prefactors are only typical ones. On 919 calculated states, most of them outside that fit, it misses the free energy's thermal part by 12% on average (about 13-fold in a rate at 280 °C), and by far more with bulky ligands, so it's shifted to match a like calculated state where there is one. For a bulky precursor that is bonded or reacting on an insulator's layer, that shift instead comes from fits of ours to how tightly its structure is held, made on about 4,000 calculated states. With each face left out in turn, they miss those states' thermal part by 5% on average (about threefold in a rate at 250 °C). They're less sure in the most crowded states, and at a top that is no saddle. On a conductor's layer the same fits are used, and are less sure, since they were made on insulators. They're corrected there by half of their mean miss on the clean face, for that precursor or else for others. Every site is taken to cover 0.2 nm², to match the calculated one, to ignore its neighbours and to trap each molecule that strikes it while it's empty. Desorption follows from that by detailed balance. “At once” marks a constant over kT/h, about 10¹³ s⁻¹, where this theory fails and no spread is given. A reaction's rate is how fast an unreacted site is converted for good, if that were its only reaction. A product can fall back until its by-product leaves, or until a further step uses it up, which is assumed to take a second. Only the time that a site spends unreacted is counted, unless a reaction's note says otherwise, so a rate can exceed that step's. A layer's group that leaves as a molecule counts as lost only once it's in the gas. An H atom that splits off an arriving molecule on a metal is assumed not to return. The rate includes the wait for a molecule, so it can't exceed the collisions, and methods that all reach that limit may still differ on the barrier. Tunnelling, other conformers and a weakly bound molecule's free gliding are left out, so the spread isn't the whole error. These are single steps on an ideal face, and not rates of growth.", "celsius": [150, 250, 350], "pressures_Pa": {"precursor": 10, "inhibitor": 100, "co-reactant": 100}}, "surfaces": {"Ru(0001)": {"is": "bare Ru(0001)", "work_function_eV": {"r²SCAN+rVV10": 5.15}}, "fluorinated Al₂O₃": {"is": "amorphous Al₂O₃ with 7.2 F per nm²", "note": "This is one patch of 1.1 nm² of one glass, whose sites differ from each other and from other patches'.", "slab's_band_edges_from_the_vacuum_eV": {"r²SCAN+rVV10": {"highest_filled": -8.38, "lowest_empty": -3.87}, "HSE06-D3(BJ)": {"highest_filled": -9.28, "lowest_empty": -3.71}}}}, "precursor_on_the_clean_surfaces": {"Ru(0001)": {"cell": "1.01 nm², 64 atoms before the gas, 3×3 k-points and 540 eV", "doubts": ["Some of these results are doubtful; see the notes after them."], "whole_molecule": {"held_by": "10 bonds between its C and the face's Ru, 3 bonds between its Ru and the face's Ru and 1 bond between its O and the face's Ru", "shortest_distances_Å": {"its C to the face's Ru": 2.0, "its Ru to the face's Ru": 2.66, "its O to the face's Ru": 2.19}, "its_most_stretched_bond": "Ru–C, by 61%", "bader_charge_of_the_bound_molecule_e": -1.39, "binding_energy_eV": {"r²SCAN+rVV10": -4.17, "rev-vdW-DF2": -3.54, "optB88-vdW": -3.2, "spread": "0.97 eV (23%)"}, "vibrations": "calculated", "desorption": {"log10_prefactor_per_second_at_250_C": 18.9, "log10_rate_constant_per_second": {"r²SCAN+rVV10": [-32.3, -22.5, -15.8], "rev-vdW-DF2": [-24.7, -16.3, -10.7], "optB88-vdW": [-20.7, -13.1, -8.0], "spread": [11.6, 9.4, 7.8]}}}, "fastest_reaction_by_r²SCAN+rVV10_at_250_C": {"equation": "Ru(tmm)(CO)₃ → C₇H₅O₃Ru* + H*, by C–H scission", "doubts": ["Its top is the highest structure on the lowest way through all that DFT's search calculated, and may be no true saddle.", "Some of these results are doubtful; see the notes after them."], "sort": "scission of one of its C–H bonds", "lengths_at_its_top_Å": {"C–H, parting": 1.57}, "bader_charge_of_the_gas's_atoms_at_its_end_e": -1.74, "reaction_energy_eV": {"r²SCAN+rVV10": -4.55, "rev-vdW-DF2": -3.88, "optB88-vdW": -3.49, "spread": "1.06 eV (23%)"}, "vibrations": "calculated", "log10_prefactor_per_second_at_250_C": 13.1, "notes_on_the_results": {"doubts": ["An approximate top stands in for its transition state, so its rate is rough."]}}, "other_reactions": [{"equation": "Ru(tmm)(CO)₃ → Ru(tmm)(CO)₂* + CO*", "doubts": ["Some of these results are doubtful; see the notes after them."], "r²SCAN+rVV10": {"reaction_energy_eV": -4.26}, "notes_on_the_results": {"doubts": ["At 250 °C its product mostly falls back.", "Its top has no imaginary vibration among the atoms that were moved, so it's very flat, or needs more of the face to move.", "Its reaction energy is that of a lower form of the product, to which no way was calculated."]}}], "notes_on_the_results": {"doubts": ["The bound molecule has a bond far longer than in the gas (Ru–C, by 61%), so it's only loosely called whole. Its binding, and the barriers that count from it, are those of a molecule that has already opened or partly come apart."]}}, "fluorinated Al₂O₃": {"cell": "1.11 nm², 103 atoms before the gas, 1×1 k-points and 570 eV", "whole_molecule": {"held_by": "1 bond between its O and the face's Al", "shortest_distances_Å": {"its O to the face's Al": 2.02}, "bader_charge_of_the_bound_molecule_e": 0.02, "binding_energy_eV": {"r²SCAN+rVV10": -1.11, "rev-vdW-DF2": -0.97, "optB88-vdW": -1.22, "HSE06-D3(BJ)": -1.12, "ωB97M-V": -1.06, "spread": "0.25 eV (23%)"}, "vibrations": "calculated", "desorption": {"log10_prefactor_per_second_at_250_C": 17.8, "log10_rate_constant_per_second": {"r²SCAN+rVV10": [5.9, 8.2, 9.7], "rev-vdW-DF2": [7.6, 9.6, 10.9], "optB88-vdW": [4.6, 7.2, 8.9], "HSE06-D3(BJ)": [5.8, 8.1, 9.6], "ωB97M-V": [6.6, 8.7, 10.2], "spread": [3.0, 2.4, 2.0]}}}, "fastest_reaction_by_r²SCAN+rVV10_at_250_C": {"equation": "Ru(tmm)(CO)₃ → Ru(tmm)(CO)₂* + CO", "sort": "loss of its CO to the gas", "lengths_at_its_top_Å": {"Ru–C, parting": 2.69, "Ru–F, forming": 2.67}, "reaction_energy_with_the_by_product_in_the_gas_eV": {"r²SCAN+rVV10": 0.47, "rev-vdW-DF2": 0.64, "optB88-vdW": 0.4, "HSE06-D3(BJ)": 0.51, "ωB97M-V": 0.34, "spread": "0.30 eV (64%)"}, "desorption_barrier_of_the_by_product_eV": {"r²SCAN+rVV10": 0.23, "rev-vdW-DF2": 0.15, "optB88-vdW": 0.22, "HSE06-D3(BJ)": 0.17, "ωB97M-V": 0.17, "spread": "0.08 eV (35%)"}, "vibrations": "calculated", "log10_prefactor_per_second_at_250_C": 13.0}}}, "inhibitor_on_the_clean_surfaces": {"Ru(0001)": {"cell": "1.01 nm², 64 atoms before the gas, 3×3 k-points and 510 eV", "whole_molecule": {"held_by": "1 bond between its N and the face's Ru", "shortest_distances_Å": {"its N to the face's Ru": 2.35}, "its_most_stretched_bond": "Si–N, by 5%", "bader_charge_of_the_bound_molecule_e": 0.03, "binding_energy_eV": {"r²SCAN+rVV10": -1.45, "rev-vdW-DF2": -1.1, "optB88-vdW": -1.15, "spread": "0.35 eV (24%)"}, "vibrations": "calculated", "desorption": {"log10_prefactor_per_second_at_250_C": 18.7, "log10_rate_constant_per_second": {"r²SCAN+rVV10": [1.7, 5.0, 7.2], "rev-vdW-DF2": [5.9, 8.4, 10.0], "optB88-vdW": [5.3, 7.9, 9.6], "spread": [4.2, 3.4, 2.8]}}}, "fastest_reaction_by_r²SCAN+rVV10_at_250_C": {"equation": "SiMe₃(NMe₂) → C₅H₁₄NSi* + H*, by C–H scission", "doubts": ["Some of these results are doubtful; see the notes after them."], "sort": "scission of one of its C–H bonds", "lengths_at_its_top_Å": {"C–H, parting": 1.45}, "bader_charge_of_the_gas's_atoms_at_its_end_e": -0.6, "reaction_energy_eV": {"r²SCAN+rVV10": -2.25, "rev-vdW-DF2": -1.81, "optB88-vdW": -1.68, "spread": "0.57 eV (25%)"}, "vibrations": "calculated", "log10_prefactor_per_second_at_250_C": 12.0, "notes_on_the_results": {"doubts": ["Its reaction energy is that of a lower form of the product, to which no way was calculated."]}}, "other_reactions": [{"equation": "SiMe₃(NMe₂) → SiMe₃* + NMe₂*", "doubts": ["Some of these results are doubtful; see the notes after them."], "r²SCAN+rVV10": {"reaction_energy_eV": -2.14}, "notes_on_the_results": {"doubts": ["No path was found.", "On its path the molecule comes near its periodic image, so the values include that contact.", "Its reaction energy is that of a lower form of the product, to which no way was calculated."]}}]}, "fluorinated Al₂O₃": {"cell": "1.11 nm², 103 atoms before the gas, 1×1 k-points and 570 eV", "whole_molecule": {"held_by": "1 bond between its N and the face's Al", "shortest_distances_Å": {"its N to the face's Al": 2.02}, "its_most_stretched_bond": "Si–N, by 7%", "bader_charge_of_the_bound_molecule_e": 0.07, "binding_energy_eV": {"r²SCAN+rVV10": -1.91, "rev-vdW-DF2": -1.76, "optB88-vdW": -2.03, "HSE06-D3(BJ)": -1.92, "ωB97M-V": -2.0, "spread": "0.27 eV (14%)"}, "vibrations": "calculated", "desorption": {"log10_prefactor_per_second_at_250_C": 19.8, "log10_rate_constant_per_second": {"r²SCAN+rVV10": [-1.0, 3.0, 5.7], "rev-vdW-DF2": [0.7, 4.4, 6.8], "optB88-vdW": [-2.5, 1.8, 4.7], "HSE06-D3(BJ)": [-1.1, 2.9, 5.6], "ωB97M-V": [-2.1, 2.1, 4.9], "spread": [3.2, 2.6, 2.1]}}}, "fastest_reaction_by_r²SCAN+rVV10_at_250_C": {"equation": "F* + SiMe₃(NMe₂) → NMe₂* + SiMe₃F", "sort": "a swap of its NMe₂ for the face's F", "lengths_at_its_top_Å": {"Si–N, parting": 2.51, "Si–F, forming": 1.86, "N–Al, forming": 1.85}, "reaction_energy_with_the_by_product_in_the_gas_eV": {"r²SCAN+rVV10": 0.61, "rev-vdW-DF2": 0.54, "optB88-vdW": 0.5, "HSE06-D3(BJ)": 0.57, "ωB97M-V": 0.59, "spread": "0.11 eV (18%)"}, "desorption_barrier_of_the_by_product_eV": {"r²SCAN+rVV10": 0.98, "rev-vdW-DF2": 0.84, "optB88-vdW": 1.08, "HSE06-D3(BJ)": 1.02, "ωB97M-V": 1.02, "spread": "0.24 eV (24%)"}, "vibrations": "calculated", "log10_prefactor_per_second_at_250_C": 13.3}, "other_reactions": [{"equation": "SiMe₃(NMe₂) → SiMe₃* + NMe₂*", "doubts": ["Some of these results are doubtful; see the notes after them."], "r²SCAN+rVV10": {"reaction_energy_eV": -0.9}, "notes_on_the_results": {"doubts": ["At 250 °C its product mostly falls back.", "Its product is a neutral SiC₃H₉F with no bond to the face, which could desorb. That wasn't calculated, so its rate isn't that of anything's staying, and leaves out any escape before that product falls back."]}}]}}, "inhibitor_layers": {"Ru(0001)": {"form": "a layer of SiC₅H₁₄N from SiMe₃(NMe₂), held by C–Ru and N–Ru bonds (SiMe₃(NMe₂) → SiC₅H₁₄N* + ½ H₂)", "molecules_in_the_cell": 3, "molecules_per_nm2": 1.9, "height_Å": 5.4, "bonds_to_the_face": {"C–Ru": {"for_each_molecule": 3.0, "mean_Å": 2.33}, "N–Ru": {"for_each_molecule": 1.0, "mean_Å": 2.34}}, "share_of_the_face_hidden_from_above": 0.8, "widest_opening_from_above_Å": 1.8, "widest_opening_with_one_missing_Å": 7.6, "energy_of_adding_the_first_eV": {"r²SCAN+rVV10": -1.65, "rev-vdW-DF2": -1.35, "optB88-vdW": -1.29, "spread": "0.36 eV (22%)"}, "loss_by_heat": {"equation": "C₅H₁₄NSi* → CH₂* + C₄H₁₂NSi*", "doubts": ["Only the scission of one of each molecule's Si–C bonds was searched. Its other bonds may part far sooner.", "Some of these results are doubtful; see the notes after them."], "reaction_energy_eV": {"r²SCAN+rVV10": -0.73, "rev-vdW-DF2": -0.68, "optB88-vdW": -0.59, "spread": "0.14 eV (19%)"}, "vibrations": "calculated and estimated", "log10_rate_of_crossing_its_top_per_molecule_per_second": {"r²SCAN+rVV10": [10.1, 10.6, 11.0], "rev-vdW-DF2": [10.3, 10.8, 11.1], "optB88-vdW": [9.4, 10.1, 10.5], "spread": [0.9, 0.7, 0.6]}, "notes_on_the_results": {"doubts": ["By r²SCAN+rVV10 at 250 °C its product mostly falls back, so its rate of crossing is an upper limit on its decomposing by this path.", "Another proposed path, which might be lower, came to nothing in DFT.", "In C₅H₁₄NSi* → CH₂* + C₄H₁₂NSi* nothing was followed to the gas. Its products were reached by no joined path, and may still lie far above their lowest places. So the molecule may decompose nearly as fast as it crosses that top.", "Its reaction energy is that of a lower form of the product, to which no way was calculated."]}}, "loss_by_H₂": {"equation": "C₅H₁₄NSi* + H₂ → SiMe₃(NMe₂) + H*", "doubts": ["Some of these results are doubtful; see the notes after them."], "reaction_energy_with_the_by_product_in_the_gas_eV": {"r²SCAN+rVV10": 0.61, "rev-vdW-DF2": 0.45, "optB88-vdW": 0.54, "spread": "0.16 eV (26%)"}, "vibrations": "calculated", "log10_rate_per_molecule_per_second": {"r²SCAN+rVV10": [-1.6, 2.5, 4.5], "rev-vdW-DF2": [1.6, 3.6, 3.9], "optB88-vdW": [2.0, 3.4, 3.5], "spread": [3.6, 1.1, 1.0]}, "notes_on_the_results": {"doubts": ["Its path passes through a minimum at -1.14 eV in r²SCAN+rVV10, and its rate includes the wait there, with another state's vibrations standing in for that minimum's.", "This is of H₂'s binding. The face has rearranged under the bound molecule, in that 2 of its Ru–C and 1 of its Ru–H bonds parted. The binding includes that, and no barrier to it was searched for.", "This is of H₂'s binding. The bound molecule has a bond far longer than in the gas (H–H, by 31%), so it's only loosely called whole.", "The layer is crowded, in that its weakest molecule gains 0.4 eV less than a lone one in r²SCAN+rVV10. Any one molecule's loss can relieve that, so a fast loss may only thin the layer."]}}}, "fluorinated Al₂O₃": {"form": "a layer of whole SiMe₃(NMe₂) molecules (SiMe₃(NMe₂) → SiMe₃(NMe₂)*)", "doubts": ["Some of these results are doubtful; see the notes after them."], "molecules_in_the_cell": 1, "molecules_per_nm2": 0.9, "height_Å": 4.0, "bonds_to_the_face": {"N–Al": {"for_each_molecule": 1.0, "mean_Å": 2.02}}, "share_of_the_face_hidden_from_above": 0.39, "widest_opening_from_above_Å": 6.6, "energy_of_adding_the_first_eV": {"r²SCAN+rVV10": -1.9, "rev-vdW-DF2": -1.76, "optB88-vdW": -2.03, "HSE06-D3(BJ)": -1.92, "ωB97M-V": -2.0, "spread": "0.27 eV (14%)"}, "notes_on_the_results": {"doubts": ["The layer that we call full hides 39% of the face, not counting the face's own groups, and has an opening 6.6 Å wide. One more molecule can be added, and only our criterion on its energy stops the layer there."]}}}, "precursor_on_a_full_layer": {"Ru(0001)": {"note": "These take the layer as given, though r²SCAN+rVV10 doesn't show it to stay at 150 or 250 or 350 °C.", "cell": "1.57 nm², with 163 atoms in the slab and its layer, 2×2 k-points and a cutoff of 540 eV", "not_searched": ["No attack on the inhibitor was searched, since none of the usual sorts suits it and this precursor."], "whole_molecule": {"held_by": "no bond or hydrogen bond, going by distances", "shortest_distances_Å": {"its O to an inhibitor's H": 2.4}, "height_of_its_Ru_above_the_undisturbed_layer's_highest_heavy_atom_Å": 2.3, "bader_charge_of_the_bound_molecule_e": -0.02, "binding_energy_eV": {"r²SCAN+rVV10": -0.45, "rev-vdW-DF2": -0.33, "optB88-vdW": -0.55, "spread": "0.22 eV (49%)"}, "vibrations": "estimated", "desorption": {"log10_rate_constant_per_second": {"r²SCAN+rVV10": ["at once", "at once", "at once"], "rev-vdW-DF2": ["at once", "at once", "at once"], "optB88-vdW": [12.3, "at once", "at once"]}}}, "notes_on_the_results": {"doubts": ["The whole precursor binds more strongly once it has entered between the inhibitors, which is listed as a reaction."]}}, "fluorinated Al₂O₃": {"note": "These take the layer as given, though r²SCAN+rVV10 doesn't show it to stay at 250 or 350 °C.", "cell": "1.11 nm², with 125 atoms in the slab and its layer, 1×1 k-points and a cutoff of 570 eV", "not_searched": ["No attack on the inhibitor was searched, since none of the usual sorts suits it and this precursor."], "whole_molecule": {"held_by": "no bond or hydrogen bond, going by distances", "shortest_distances_Å": {"its O to the face's Al": 2.53}, "height_of_its_Ru_above_the_undisturbed_layer's_highest_heavy_atom_Å": -1.4, "bader_charge_of_the_bound_molecule_e": -0.01, "binding_energy_eV": {"r²SCAN+rVV10": -0.9, "rev-vdW-DF2": -0.73, "optB88-vdW": -1.09, "HSE06-D3(BJ)": -0.91, "ωB97M-V": -0.94, "spread": "0.36 eV (40%)"}, "vibrations": "estimated", "desorption": {"log10_prefactor_per_second_at_250_C": 17.6, "log10_rate_constant_per_second": {"r²SCAN+rVV10": [8.1, 9.9, 11.2], "rev-vdW-DF2": [10.2, 11.6, 12.5], "optB88-vdW": [6.0, 8.2, 9.7], "HSE06-D3(BJ)": [8.0, 9.9, 11.1], "ωB97M-V": [7.6, 9.5, 10.8], "spread": [4.2, 3.4, 2.8]}}}, "fastest_reaction_by_r²SCAN+rVV10_at_250_C": {"equation": "Ru(tmm)(CO)₃ → Ru(tmm)(CO)₂* + CO", "sort": "loss of its CO to the gas", "lengths_at_its_top_Å": {"Ru–C, parting": 2.99, "Ru–F, forming": 2.59}, "reaction_energy_with_the_by_product_in_the_gas_eV": {"r²SCAN+rVV10": 1.05, "rev-vdW-DF2": 1.19, "optB88-vdW": 0.83, "HSE06-D3(BJ)": 0.98, "ωB97M-V": 0.76, "spread": "0.43 eV (41%)"}, "desorption_barrier_of_the_by_product_eV": {"r²SCAN+rVV10": 0.21, "rev-vdW-DF2": 0.19, "optB88-vdW": 0.27, "HSE06-D3(BJ)": 0.22, "ωB97M-V": 0.22, "spread": "0.08 eV (38%)"}, "vibrations": "calculated and estimated", "log10_prefactor_per_second_at_250_C": 13.9}}}, "precursor_on_a_layer_with_one_molecule_missing": {"Ru(0001)": {"note": "These take the layer as given, though r²SCAN+rVV10 doesn't show it to stay at 150 or 250 or 350 °C.", "cell": "1.57 nm², with 142 atoms in the slab and its layer, 2×2 k-points and a cutoff of 540 eV", "not_searched": ["No further reaction was searched, since in the learned potential the precursor reacts freely with the face itself."], "whole_molecule": {"held_by": "bonding of its C to the face's Ru, bonding of its Ru to the face's Ru and bonding of its O to the face's Ru", "shortest_distances_Å": {"its Ru to the face's Ru": 2.62, "its C to the face's Ru": 1.95}, "height_of_its_Ru_above_the_undisturbed_layer's_highest_heavy_atom_Å": -2.3, "bader_charge_of_the_bound_molecule_e": -1.38, "binding_energy_eV": {"r²SCAN+rVV10": -3.9, "rev-vdW-DF2": -3.33, "optB88-vdW": -3.19, "spread": "0.71 eV (18%)"}, "vibrations": "estimated", "desorption": {"log10_prefactor_per_second_at_250_C": 19.0, "log10_rate_constant_per_second": {"r²SCAN+rVV10": [-27.3, -18.4, -12.4], "rev-vdW-DF2": [-20.4, -12.9, -7.8], "optB88-vdW": [-18.8, -11.6, -6.7], "spread": [8.5, 6.8, 5.7]}}}, "fastest_reaction_by_r²SCAN+rVV10_at_250_C": {"equation": "Ru(tmm)(CO)₃ → Ru(tmm)(CO)₂* + CO*", "doubts": ["Some of these results are doubtful; see the notes after them."], "sort": "scission of its Ru–CO bond", "reaction_energy_eV": {"r²SCAN+rVV10": -3.65, "rev-vdW-DF2": -2.98, "optB88-vdW": -2.99, "spread": "0.67 eV (18%)"}, "vibrations": "estimated", "notes_on_the_results": {"doubts": ["Its energy rises all the way to its products, with no transition state. By r²SCAN+rVV10 at 250 °C its product mostly falls back, so its rate rests on the assumed further step, and would be higher if that is quicker, as when its parts move apart on the metal or one of them desorbs."]}}}, "fluorinated Al₂O₃": "The cell holds one molecule, so this is the clean surface."}, "comparison": {"about": "These are calculated steps on ideal slabs, and no forecast of whether or where a film grows, even where the methods agree. A rule that we built on such steps called 22 of 50 published cases of selective deposition rightly (44%), where always saying “no selectivity” gets 25. What follows comes from the same states as the rates above. The precursor's uptake is how often an empty site gains it for at least a second. Where the bound molecule stays that long, every collision is assumed to count, less any that a calculated saddle before that state turns back. Otherwise it's the collisions times the chance of its likeliest reaction that leaves its central atom there. It has a range where a product can fall back or carry that atom off, or where the whole molecule, if it ignored its neighbours, would fill most sites but leaves within a second, as the further step that uses that state up takes a second or no time. Where r²SCAN+rVV10 has a by-product leave within that second, its calculated exit is the further step, and gives no range. By our own criterion the inhibitor stays where a lone molecule takes the layer's form within 100 s at 100 Pa, and then can't return to the gas within a second. A form that loses an H to a metal, or an acidic one to a bare metallic nitride's N or a metal's adsorbed O (whose hop to the metal is assumed), stays instead unless it's over 0.2 eV uphill in free energy, with that H adsorbed or gone as H₂ at 0.1 Pa, and always where we lack the H's energy. The layer is then taken to be complete, unless heat removes one of its molecules, or takes one over the top of a scission on a metal (other than a β hydrogen's), within a second, which may only thin it, and the precursor then has no rate. Nor has it where a form that wouldn't last crosses such a top, or loses one of two fragments other than H, sooner than it returns to the gas. Otherwise, where no form stays the surface is taken to be clean, though a few molecules may still break there, and where only another form does, whose layer wasn't calculated, the precursor has no rate. A layer is full by our own cut-off on what a further molecule gains, and a missing molecule's site is as it was before the inhibitor came. Further bonds, cross-links and reactions of a molecule's leftover ligands are left out, and only a few sorts of loss were searched. A form that has given off a by-product is assumed not to return, though on a hydroxylated oxide it might, by taking a neighbouring OH's proton.", "the_inhibitor's_fate": {"Ru(0001)": {"note": "These leave out a possible way of decomposing, which wasn't searched.", "r²SCAN+rVV10": ["thins or decomposes", "thins or decomposes", "thins or decomposes"], "rev-vdW-DF2": ["thins or decomposes", "thins or decomposes", "thins or decomposes"], "optB88-vdW": ["thins or decomposes", "thins or decomposes", "thins or decomposes"]}, "fluorinated Al₂O₃": {"r²SCAN+rVV10": ["stays", "reacts too slowly to stay", "reacts too slowly to stay"], "rev-vdW-DF2": ["reacts too slowly to stay", "reacts too slowly to stay", "reacts too slowly to stay"], "optB88-vdW": ["stays", "reacts too slowly to stay", "stays in another form"], "HSE06-D3(BJ)": ["stays", "reacts too slowly to stay", "reacts too slowly to stay"], "ωB97M-V": ["stays", "reacts too slowly to stay", "reacts too slowly to stay"]}}, "log10_of_the_precursor's_uptake_on_Ru(0001)_over_that_on_fluorinated Al₂O₃": {"without the inhibitor": {"r²SCAN+rVV10": [11.7, 10.4, 9.5], "rev-vdW-DF2": [14.1, 12.4, 11.1], "optB88-vdW": [10.4, 9.3, 8.6], "spread": [3.7, 3.1, 2.5]}}, "at_250_C": {"the inhibitor": "By r²SCAN+rVV10, on Ru(0001) the inhibitor thins or decomposes, and on fluorinated Al₂O₃ it reacts too slowly to stay. On Ru(0001) heat breaks up a better-held molecule of the layer in very roughly 10^-11 s (C₅H₁₄NSi* → CH₂* + C₄H₁₂NSi*, -0.7 eV), though its fragments may rejoin. What that leaves can differ from the calculated gap. On Ru(0001) H₂ removes a better-held molecule of the layer in about 10^-3 s (C₅H₁₄NSi* + H₂ → SiMe₃(NMe₂) + H*, +0.6 eV), which may only thin it, as it's crowded. What that leaves can differ from the calculated gap. On fluorinated Al₂O₃ the inhibitor would react in about 10^4.7 s, so a longer dose or a slightly lower barrier would leave some of it.", "without the inhibitor": "By r²SCAN+rVV10, on Ru(0001) the precursor binds by 4.2 eV and stays, and is assumed to be taken up at every collision, which is an upper limit, as any barrier on its way in is left out. On Ru(0001) its bound state already has a bond far longer than in the gas, and so is partly reacted. On fluorinated Al₂O₃ the precursor is taken up by reacting (Ru(tmm)(CO)₃ → Ru(tmm)(CO)₂* + CO), at about 10^-6 s⁻¹. Its calculated uptake is at least tenfold faster on Ru(0001) by all 3 methods."}}, "run_times": {"about": "Measured hours of all the calculations that this pair draws on, most of which other records share. A card is a GPU.", "programs": ["dft", "dft", "PET-MAD-S 1.6.0", "simple-dftd3 1.7"], "r²SCAN+rVV10": {"core_hours": 1661.02}, "rev-vdW-DF2": {"core_hours": 158.1}, "optB88-vdW": {"core_hours": 174.79}, "HSE06-D3(BJ)": {"core_hours": 29.38, "card_hours": 0.01}, "ωB97M-V": {"core_hours": 91.12, "card_hours": 0.01}, "searches, and other runs": {"core_hours": 563.27, "card_hours": 0.2}}}